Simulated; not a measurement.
{"formula": "RbNa3Ag2Bi2", "space_group": "Pm", "property": "relaxed structure and formation energy", "method": {"name": "r²SCAN+rVV10", "program": "our DFT code"}, "notes": ["The values with spin–orbit coupling rest on a further run, with no atom moved. All the others leave it out. In our tests on six compounds, our DFT code and VASP differed by 0.01 eV per atom on average in the coupling's effect on the formation energy.", "The hull is built from a list of measured and predicted phases of these elements, in the same method. Most of those were relaxed by a learned potential and then loosely by DFT, which in a few left the potential's cell as it was.", "In our tests the cohesive energies of 22 transition metals missed by 0.4 eV per atom on average, and a compound carries its elements' errors in proportion.", "Without spin–orbit coupling, which lowers free atoms of Tl, Pb, Bi and Po, the cohesive energy is too high.", "A label such as Na1 counts that element's sites, in the structure's order.", "The formation energy is relative to bcc Rb, bcc Na, fcc Ag and rhombohedral Bi.", "Our list of phases has no other structure of this formula, so none was compared.", "Its two gaps alone don't show whether spin–orbit coupling has inverted the bands.", "With spin–orbit coupling a gap in r²SCAN+rVV10 is usually too narrow, unless the bands are inverted, so it needn't be nearer the real one than the gap without."], "caution": "Some of these results are doubtful; see the notes after them.", "structure": {"cell": {"a": 5.986, "b": 5.823, "c": 7.026, "beta": 101.28}, "sites": [["Rb", "1a", 0, 0, 0], ["Na", "1a", 0.3923, 0, 0.6638], ["Na", "1b", 0.1109, 0.5, 0.3458], ["Na", "1b", 0.7502, 0.5, 0.6671], ["Ag", "2c", 0.5666, 0.2531, 0.1901], ["Bi", "1a", 0.8462, 0, 0.4789], ["Bi", "1b", 0.3161, 0.5, 0.8808]], "relaxed_in": "r²SCAN+rVV10", "before_relaxation": {"source": "a calculated one from the Open Quantum Materials Database", "space_group": "Pm", "cell": {"a": 6.209, "b": 5.956, "c": 6.635, "beta": 101.37}, "sites": [["Rb", "1a", 0, 0, 0], ["Na", "1a", 0.3671, 0, 0.645], ["Na", "1b", 0.0663, 0.5, 0.3352], ["Na", "1b", 0.6992, 0.5, 0.6631], ["Ag", "2c", 0.5414, 0.254, 0.1625], ["Bi", "1a", 0.8135, 0, 0.4698], ["Bi", "1b", 0.2618, 0.5, 0.8528]]}}, "values": {"formation_energy_eV_per_atom": -0.314, "energy_above_hull_meV_per_atom": 54, "cohesive_energy_eV_per_atom": 2.27, "band_gap_eV": 0.54, "gap_is_direct": false, "least_direct_gap_eV": 0.79, "density_g_per_cm3": 5.45, "volume_Å3_per_atom": 30.02, "magnetic_order": "none", "formation_energy_with_spin_orbit_eV_per_atom": -0.303, "band_gap_with_spin_orbit_eV": 0.34, "least_direct_gap_with_spin_orbit_eV": 0.39, "dimensions_of_bonding": 3, "is_polar": true, "nearest_neighbours_Å": {"Ag–Bi": 2.79, "Na–Bi": 3.23, "Na–Na": 3.42, "Rb–Ag": 3.47}, "neighbours": {"Rb": "4 Ag (2 at 3.47 and 2 at 3.70 Å), 4 Bi (1 at 3.60 and 3 at 3.66 Å) and 6 Na at 3.64 to 3.93 Å", "Na1": "4 Bi (1 at 3.23, 1 at 3.27 and 2 at 3.36 Å), 4 Na (2 at 3.61 and 2 at 3.85 Å), 2 Rb at 3.64 and 3.93 Å and 4 Ag (2 at 3.93 and 2 at 3.96 Å)", "Na2": "4 Na (1 at 3.42, 2 at 3.85 and 1 at 4.04 Å), 4 Ag (2 at 3.45 and 2 at 3.53 Å), 4 Bi (2 at 3.53, 1 at 3.71 and 1 at 3.72 Å) and 2 Rb at 3.77 Å", "Na3": "4 Bi (1 at 3.25, 2 at 3.29 and 1 at 3.43 Å), 4 Na (1 at 3.42, 2 at 3.61 and 1 at 4.04 Å), 2 Ag at 3.62 Å and 2 Rb at 3.85 Å", "Ag": "2 Bi at 2.79 Å, 2 Ag at 2.88 and 2.95 Å, 5 Na at 3.45 to 3.96 Å and 2 Rb at 3.47 and 3.70 Å", "Bi1 and Bi2": "2 Ag at 2.79 Å (62 to 64° apart), 6 Na at 3.23 to 3.72 Å and 2 Rb at 3.60 to 3.66 Å"}, "lowest_mixture_of_other_formulas": [{"formula": "Na3Bi", "space_group": "P6_3/mmc", "share_of_atoms": 0.5, "formation_energy_eV_per_atom": -0.495, "structure_is_from": "the Materials Project"}, {"formula": "RbBi", "space_group": "P2_1/c", "share_of_atoms": 0.25, "formation_energy_eV_per_atom": -0.483, "structure_is_from": "the Materials Project"}, {"formula": "Ag", "share_of_atoms": 0.25}], "energy_above_that_mixture_meV_per_atom": 54}, "notes_on_the_results": {"notes": ["DFT reaches this structure both by itself and after a learned potential has taken the relaxation's first steps. No distortion of lower symmetry was looked for, except any that an order of spins or orbitals brings, so the crystal may be unstable against one.", "With a gap as narrow as this crystal's, r²SCAN+rVV10 can put the wrong valley lowest, as it does in Ge.", "No moments survive from a start with parallel spins.", "The band gap is indirect, from the zone-boundary point k = (0, 0, 0.5) to Γ. The least direct gap lies at Γ. Here k is in the reciprocal axes of the conventional cell.", "At its size, the gap in r²SCAN+rVV10 is typically 20 to 40% too narrow, by our tests, and can be under half the real one."], "on_the_method": {"known_error": "On compounds with a large volume per atom in our tests, it missed measured formation enthalpies by 0.06 eV per atom and volumes by 1.7% on average. Its competing phases and elements may have used any of our builds. Put on one zero, their energies agreed within 0.13 meV per atom in nine of ten, but about one magnetic run in fifty ended in another state."}}, "run_times": {"relaxation_and_ground_state": ["The learned potential PET-MAD, first guess at the structure, which DFT may not use (8 atoms): 9 s on 4 vCPUs (AMD EPYC).", "Our DFT code, r²SCAN+rVV10 single point, 6 runs (8 atoms): from 12 s (54 k-points) to 20 s (160 k-points) on 4 vCPUs (Intel Xeon), summing to 99 s.", "Our DFT code, r²SCAN+rVV10 relaxation (8 atoms, 72 k-points, 7 steps): 16 s on 16 vCPUs (Intel Xeon).", "Our DFT code, r²SCAN+rVV10 relaxation (8 atoms, 36 k-points, 5 steps): 17 s on 4 vCPUs (Intel Xeon).", "Our DFT code, r²SCAN+rVV10 single point with band energies (8 atoms, 90 k-points, bands at 171 k-points): 13 s on 16 vCPUs (Intel Xeon).", "Our DFT code, r²SCAN+rVV10 single point with band energies, 2 runs (8 atoms, 90 k-points): 14 s (bands at 10 k-points) and 20 s (bands at 20 k-points) on 4 vCPUs (Intel Xeon).", "Our DFT code, r²SCAN+rVV10+SOC single point with band energies, 2 runs (8 atoms, 54 k-points): 10 s (bands at 11 k-points) and 15 s (with a search for the band edges over many further k-points) on 16 vCPUs (Intel Xeon).", "Together these used 25 vCPU-minutes."]}}